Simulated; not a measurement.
{"formula": "CdSnP2", "space_group": "I-42d", "property": "point defect", "of": {"defect": "interstitial Sn"}, "method": {"name": "r²SCAN+rVV10 supercell at one k-point, searched from several starting structures in PBEsol, corrected for its size, and set against HSE06's band edges", "program": "VASP 6.6.1, with our DFT code for the band edges and the permittivity, and pydefect 0.10.1 for the correction", "known_error": "This sort of defect wasn't checked systematically, but donors' levels deeper than 0.1 eV were 0.4 eV from measured ones on average, and anion vacancies' 0.6 eV; formation energies were 0.5 eV off for Schottky and Frenkel pairs, nearly all in halides, and a like calculation of neutral oxygen vacancies was 0.8 eV off."}, "notes": ["Charges from +4 to 0 were calculated, in a supercell of 48 atoms whose images lie 11.0 Å apart. There, at one mean-value k-point, away from Γ, VASP relaxed 31 defect structures with PBEsol, and then, with r²SCAN+rVV10, the best at each charge that the defect held. A relaxation stops, often at its first step in the second functional, once it is predicted to gain under 4 meV more in the first or 8 meV in the second, and that gain is counted. One that runs out of steps may have up to 50 meV left. The size correction (after Kumagai and Oba) uses a static permittivity of 13.2 to 13.4 by axis."], "caution": "Some of these results are doubtful; see the notes after them.", "values": {"host_band_gap_eV": 1.2, "stable_charges": [4, 2, 1, 0], "further_charges_may_be_stable": true, "transition_levels": [{"charges": "+4/+2", "above_valence_band_eV": 0.16, "below_conduction_band_eV": 1.04}, {"charges": "+2/+1", "above_valence_band_eV": 0.84, "below_conduction_band_eV": 0.36}, {"charges": "+1/0", "above_valence_band_eV": 0.89, "below_conduction_band_eV": 0.31}], "formation_energy_with_fermi_level_at_valence_band_top_eV": {"+4": 1.51, "+3": 1.79, "+2": 1.84, "+1": 2.68, "0": 3.58}, "formation_energy_with_fermi_level_in_mid_gap_eV": 3.04, "growth_for_these_energies": {"favours_the_defect": "most", "chemical_potentials_from_elements_at_0_K_eV": {"Sn": 0.0}, "in_equilibrium_with": ["elemental Sn"]}, "opposite_growth": {"chemical_potentials_from_elements_at_0_K_eV": {"Sn": -0.12}, "in_equilibrium_with": ["solid CdP₂ from the Materials Project"], "adds_to_formation_energy_eV": 0.12}, "unpaired_electrons": {"+4": 0, "+2": 0, "+1": 1, "0": 0}, "capture_of_a_carrier": {"charge_before": 1, "captures": "hole", "zero_phonon_line_eV": 0.84, "relaxation_energy_eV": 0.67, "mean_phonon_energy_meV": null, "huang_rhys_factor": null, "classical_barrier_to_nonradiative_capture_eV": null, "emission_peak_if_radiative_eV": null, "emission_width_at_300_K_eV": null}}, "structure": {"cell": {"a": 5.91, "c": 11.553}, "sites": [["Cd", "4a", 0, 0, 0], ["Sn", "4b", 0, 0, 0.5], ["P", "8d", 0.2571, 0.25, 0.125]], "relaxed_in": "r²SCAN+rVV10", "starting_structure": "a calculated one from the Materials Project"}, "ground_state": {"method": "r²SCAN+rVV10", "program": "our DFT code", "energy_above_hull_meV_per_atom": 0, "magnetic_order": "none"}, "notes_on_the_results": {"notes": ["Aligned by the mean electrostatic potential, HSE06's valence-band top lies 0.24 eV below r²SCAN+rVV10's, and its conduction-band bottom 0.15 eV above r²SCAN+rVV10's, whose gap is 0.81 eV with the supercell's settings. These values leave out spin–orbit coupling, which hardly changes the ground state's gap. Unless it is said below, a deep level stays put while those edges move, so its depth changes by that edge's shift.", "The level (+4/+2) takes more than one electron at once (negative U), and there the charge +3 lies 0.11 eV higher.", "At a charge of +2, it has 6 P at 2.71 to 3.20 Å, 2 Cd at 2.84 to 2.88 Å and 2 Sn at 3.00 Å. At a charge of +1, with one unpaired electron and 49% of the atoms' spin on one P and one Sn, it has 1 P at 2.50 Å, 2 Sn at 2.70 to 2.79 Å and 1 Cd at 2.83 Å, and one P atom has moved 2.4 Å away from it. At a charge of +4, it has 4 P at 2.52 to 2.62 Å, and one Cd atom has moved 3.0 Å away from it. At a charge of 0, it has 1 P at 2.50 Å, 2 Sn at 2.71 to 2.76 Å and 2 Cd at 2.82 to 2.96 Å, and one P atom has moved 2.4 Å away from it.", "At a charge of +1 the defect can capture a hole from the valence-band top, which frees 0.84 eV. The atoms then rearrange, by 39.8 amu^½ Å in mass-weighted distance, and give 0.67 eV to phonons, so the emission peaks at 0.18 eV. Of that relaxation, 0.02 eV is the correction for the cell's size, mostly for the ions' polarisation beyond it. The motion and its forces are only those within the cell. An atom moves by 1.5 Å or more, so that distance is too long if a like site lies nearer. By the forces that set off that motion, the phonons' mean energy is 9 meV, and so the Huang–Rhys factor is 71. That makes the band 0.19 eV wide at half its height in the cold, and 0.44 eV at 300 K. The two states' parabolas cross 0.01 eV up, which is the classical barrier to capture without light. Any error in HSE06's gap passes into these energies. One pair of parabolas doesn't describe so long a move, so the phonons' energy, the Huang–Rhys factor and the barrier can't be trusted. By these energies so much of what the capture frees goes to phonons that it would hardly give light, so its peak and width are only for information. In our tests in GaN, this method's emission peaks were 0.15 to 0.9 eV too low.", "No run was made at a negative charge, since the search stops where PBEsol shows no level of the defect's own for more electrons, so such a state isn't ruled out. That near the valence-band top, and at so high a charge, (+4/+2) may not lie in the gap at all, given the error of the correction for the cell's size. At charges of +4, +2 and 0, ten of the structures began with this Sn exchanged with a nearby Cd. Low-lying results were relaxed at neighbouring charges too. At least one of those runs didn't settle, or rearranged the whole cell, and is left out. The promising ones were relaxed with r²SCAN+rVV10 too, and were to count only where they lay over 0.05 eV below the best other structure. In VASP's runs with r²SCAN+rVV10, those led to a lower structure than the rest of the search did, by 1.46 eV at +4 and 0.59 eV at +3. At +4 and +3 this Sn has taken the place of one Cd, and lies 0.06 to 0.18 Å from that site. So the defect is there really Sn on Cd's site, with an interstitial Cd 3.00 to 3.17 Å away. At +4 that Cd has 4 P at 2.54 to 2.67 Å, 2 Cd at 3.04 Å and 1 Sn at 3.05 Å. No barrier between the forms was calculated, so a higher one may persist, with other levels. Not every stable charge has that form, and a level between two forms holds only in equilibrium, since the atoms have to change places. Once this Sn has the site of one Cd, and that atom lies about 4.5 Å away or more, the two are taken as separate defects, and aren't counted here. Those may together cost less.", "Where this defect's charge is +4, an atom has left its site, or a carrier lies some way off, so the defect has no clear centre. The size correction's point charge is then put at whichever of several places, among the defect's parts, makes the correction largest. One point charge describes so extended a defect only roughly, so that energy and its levels are less sure.", "The size correction reaches 3.0 eV, so the energy at a charge of +4 and +3 is less sure. The level (+4/+2) lies inside r²SCAN's own valence band, and would leave the gap if it moved with that edge to HSE06's. The charge +1 is stable by only 0.02 eV, which is within this method's error, so it may not be stable at all. Each charge's spin was chosen in PBEsol, at a k-point that splits degenerate levels, so a higher one may be the true one. Only its likeliest places were calculated, so a lower one may have been missed. At a charge of +1 and 0 it has pushed one P so far that it may have taken that atom's site, and left that atom as the interstitial. The two may then cost less apart. Only the nearest neighbours are listed, so longer bonds may be left out.", "The remaining notes are on the crystal's structure and ground state.", "At its size, the gap in r²SCAN+rVV10 is typically 20 to 40% too narrow, by our tests, and can be under half the real one."]}, "run_times": {"this_property": ["Our DFT code, r²SCAN single point, 2 runs (8 atoms): 8 s (75 k-points) and 13 s (200 k-points) on 4 vCPUs (AMD EPYC).", "Our DFT code, r²SCAN single point with band energies, 3 runs (8 atoms): from 8 s (5×5×5 k-mesh, bands at 4 k-points) to 20 s (147 k-points, bands at 70 k-points) on 4 vCPUs (AMD EPYC), summing to 37 s.", "Our DFT code, HSE06 single point (8 atoms, 75 k-points): 27 s on 16 vCPUs (AMD EPYC).", "Our DFT code, r²SCAN DFPT Γ-point phonons, permittivity and Born charges with their ground state (8 atoms, 147 k-points, 147-point k-mesh for the density and further k-points of its own for the field's response): 46 s on 16 vCPUs (AMD EPYC).", "pydefect, finite-size charge corrections, 32 runs: 2 to 4 s each on 4 vCPUs, summing to 75 s.", "Its runs, timed or not, include those on the perfect crystal, and any on an element, but not those behind its hull of competing phases."]}}